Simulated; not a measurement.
{"formula": "OsPS", "space_group": "P2_1/c", "property": "quasiparticle band gap", "method": {"name": "G₀W₀ from r²SCAN, without phonons or spin–orbit coupling, but for the values that name the coupling", "program": "dft", "known_error": "In our tests on nine compounds of Fe, Co, Ni, Ru or Pt without moments, whose gaps are under 3 eV, G₀W₀ from r²SCAN missed the measured gap by 0.25 eV on average, and was usually too wide."}, "notes": ["For the gap with spin–orbit coupling, each band edge is moved as the coupling moves it in r²SCAN.", "The DFT code gives the quasiparticle levels, and our own scripts extrapolate them in plane waves and k-points and interpolate them onto a denser mesh of k-points.", "Coordinates of k are in the reciprocal axes of the conventional cell."], "caution": "The crystal's structure or ground state is in some doubt; see the notes after the results.", "structure": {"cell": {"a": 5.775, "b": 5.779, "c": 5.84, "beta": 110.77}, "sites": [["Os", "4e", 0.2267, 0.0027, 0.2078], ["P", "4e", 0.3496, 0.1229, 0.626], ["S", "4e", 0.1632, 0.6225, 0.309]], "relaxed_in": "r²SCAN", "starting_structure": "a calculated one from the Materials Project"}, "values": {"band_gap_eV": 1.4, "gap_type": "indirect", "valence_top_at": "zone-boundary point k = (0.5, 0, 0)", "conduction_bottom_at": "Γ", "least_direct_gap_eV": 1.72, "least_direct_gap_at": "near k = (0.05, 0.33, 0.09)", "numerical_error_eV": 0.05, "quasiparticle_weight_at_valence_top": 0.77, "quasiparticle_weight_at_conduction_bottom": 0.77, "gap_between_the_same_states_in_r²SCAN_eV": 1.07, "gap_between_the_same_states_with_bare_exchange_eV": 6.4, "band_gap_with_spin_orbit_eV": 1.31, "valence_top_with_spin_orbit_at": "zone-boundary point k = (0, 0.5, 0.5)", "least_direct_gap_with_spin_orbit_eV": 1.66}, "ground_state": {"method": "r²SCAN", "program": "dft", "energy_above_hull_meV_per_atom": 74, "band_gap_eV": 1.07, "band_gap_with_spin_orbit_eV": 0.97, "magnetic_order": "none"}, "notes_on_the_results": {"notes": ["On 96 k-points, with the screening and the empty bands cut off at 100 eV, G₀W₀'s gap is an unconverged 1.45 eV. Extrapolating the mesh, from 36 and 96 points, changes that by 0.00 eV. Extrapolating the basis, by runs with harder PAW files and cutoffs of up to 260 eV on a coarser mesh, and by a remainder that is fitted to higher cutoffs in small cells, changes it by −0.04 eV. The numerical error is about ±0.05 eV, mostly from the basis.", "The remaining notes are on the crystal's structure and ground state.", "The crystal lies 74 meV per atom above another structure of this formula, one from our own calculations in space group P2_1/c too but with its atoms arranged differently."]}, "run_times": {"this_property": ["G₀W₀@r²SCAN quasiparticle energies with their ground state, 2 runs (12 atoms): 17 s (36 k-points, 468 bands, 100 eV screening cutoff) and 38 s (4 k-points, 1,789 bands, 260 eV screening cutoff) on 16 vCPUs (Intel Xeon).", "G₀W₀@r²SCAN quasiparticle energies with their ground state (12 atoms, 96 k-points, 468 bands, 100 eV screening cutoff): 48 s on 60 vCPUs (Intel Xeon).", "G₀W₀@r²SCAN quasiparticle energies with their ground state, 3 runs (12 atoms, 4 k-points): from 7 s (468 bands, 100 eV screening cutoff) to 38 s (931 bands, 165 eV screening cutoff) on 4 vCPUs (Intel Xeon), summing to 62 s.", "r²SCAN single point with band energies (12 atoms, 48 k-points, bands at 39 k-points): 11 s on 4 vCPUs (Intel Xeon).", "r²SCAN+SOC single point with band energies (12 atoms, 48 k-points, with a search for the band edges over many further k-points): 16 s on 16 vCPUs (Intel Xeon).", "Together these used 72 vCPU-minutes."]}}